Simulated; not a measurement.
{"formula": "Sr2RhZn3Ge4", "space_group": "P-4m2", "property": "Bader charges", "method": {"name": "r²SCAN, with Bader's analysis of the density", "program": "our DFT code", "known_error": "In our tests on over 100 crystals, our DFT code's and VASP's mean charges of an element differed by 0.01 e in the median, and by about 0.3 e at most, in perchlorates, where our DFT code's match a calculation with all the electrons."}, "notes": ["Sites are numbered by element in the order of the structure's list, and are given only where an element's atoms differ by 0.05 e or more.", "A Bader charge is not an oxidation state: in a salt it's usually smaller, and in an alloy it also counts how the atoms share the space.", "Our own script averages the atoms' charges, and gives any maximum of the density on a bond between two like atoms of a non-metal or metalloid to those atoms.", "Electrons between the atoms, as in an electride, count as an atom's unless the density has a maximum there."], "values": {"mean_charges_e": {"Sr": 1.38, "Rh": -0.72, "Zn": 0.03, "Ge": -0.53}, "charges_of_unlike_sites_e": {"Zn1": 0.16, "Zn2": -0.04}, "mean_basin_volumes_Å3": {"Sr": 18.6, "Rh": 21.8, "Zn": 16.6, "Ge": 22.5}}, "structure": {"cell": {"a": 4.373, "c": 10.387}, "sites": [["Sr", "2g", 0, 0.5, 0.2471], ["Rh", "1a", 0, 0, 0], ["Zn", "1b", 0.5, 0.5, 0], ["Zn", "2g", 0, 0.5, 0.6343], ["Ge", "1c", 0.5, 0.5, 0.5], ["Ge", "1d", 0, 0, 0.5], ["Ge", "2g", 0, 0.5, 0.8784]], "relaxed_in": "r²SCAN", "starting_structure": "a calculated one from the Alexandria database"}, "ground_state": {"method": "r²SCAN", "program": "our DFT code", "energy_above_hull_meV_per_atom": 82, "magnetic_order": "none"}, "run_times": {"this_property": ["Our DFT code, r²SCAN single point with Bader charges (10 atoms, 432 k-points): 58 s on 4 vCPUs (Intel Xeon)."]}}